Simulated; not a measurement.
{"fragment": "CO", "formula": "CO", "covered_by": "O*, 10 in the cell, or 11.0 a nm²", "face": "CoAl(110)", "about": "Part of a network of reactions for the thermal atomic layer deposition of CoAl on itself. The slab was cut from the crystal at rev-vdW-DF2's lattice (a = 2.839 Å), and is 6.2 Å thick, with its lowest 50% of atoms held and Al and Co outermost. It's the face that NiAl and RhAl have lowest in rev-vdW-DF2, and its surface energy is 5% above that of CoAl's own lowest, (210), at the middle of the film's range of chemical potentials. In rev-vdW-DF2's tests of this slab with Cl, CO and an adatom, a finer k-mesh than the energies' moved an energy of adsorption by up to 0.02 eV (0.8%), a wider cell (where the site was the same) by 0.006 eV (0.3%), and more held layers by 0.04 eV (1.9%), where the percentages are of those energies' mean size. The clean slab has no moment in rev-vdW-DF2, but r²SCAN+rVV10 has a magnetic state that is 41 meV an atom lower, which isn't used.", "method": "Plane-wave PAW DFT in our DFT code. rev-vdW-DF2 made the structures and vibrations, from starts that learned potentials proposed, and r²SCAN+rVV10, optB88-vdW and RPBE are single points on those structures. optB88-vdW is close kin to rev-vdW-DF2, so their agreement shows little. RPBE has no dispersion, so it binds large fragments too weakly, to the slab and to each other. A star marks what is adsorbed. Energies are electronic, with no zero-point energy unless they say so. PET-MAD ran with D3 dispersion. The slab is Al32Co32, with its lowest 32 atoms held, in a cell of 0.91 nm² by 22.5 Å, with a dipole correction. Its k-mesh is 2×2 shifted for structures and 3×3 shifted for energies, which are extrapolated from a Gaussian smearing of 0.2 eV. Each energy had a search for lower electronic states. rev-vdW-DF2's also tested for a magnet, and the other methods have spin only where it found one. In a bond or a structure the slab's atoms are marked (s) and the layer's (l), and z is from the slab's highest atom under the layer alone. Atoms count as bonded within 1.22 times the sum of their covalent radii plus 0.1 Å, and hollows of different stacking aren't told apart. Wavenumbers are with the slab held still, so by the reduced mass the stretch of a bond to one of its atoms is too low, by up to about half where that atom is much the lighter. The layer is held still too, so the stretch of a heavy atom's bond to one of its light atoms can be several times too low. The layer's copies are spectators, and whatever the equation names is added to them. Every structure has that same count, which stay whole on the slab but are arranged anew, and its energy is taken against the layer alone, as its own search arranged it, which needn't be the lowest way. What is added can squeeze the spectators into the rest of a small cell, which can cost more than on a wide face at this coverage. Only a metal atom that is added, bare or in a complex, may bond to spectators, and not if one of its ligands is their like. Any other bond to one counts as another species, and so as another step. Whether such a layer would form, or last at a process's temperature, isn't tested here.", "the_layer_alone_in_rev-vdW-DF2": {"copies_by_their_bonds": {"O to 2 Al and 1 Co": 8, "O to 2 Al and 2 Co": 2}}, "known_errors": ["Against 9 binding energies of H, O and small molecules on Ru, Rh and Ir, derived from measurements, the mean absolute error was 0.33 eV (29% of the mean size) in rev-vdW-DF2, 0.49 (43%) in r²SCAN+rVV10, 0.33 (29%) in optB88-vdW and 0.29 (25%) in RPBE. In rev-vdW-DF2, all of them were too strong. RPBE's error is mostly that of NH₃ and two alkanes, which it binds too weakly or not at all. In rev-vdW-DF2, 7 differences between them of over 0.2 eV (0.61 on average) were 25% off, and 100% had the right sign. So rev-vdW-DF2 missed our pass mark (0.2 eV and 25%, with differences under 50% off and 85% right in sign). Trends between faces are barely tested. No measured case had a halogen, a precursor or a large ligand, or was on Mo or a compound.", "That check is of clean faces. Among spectators only two values were checked, water's binding among O on Ru and CO's barrier to burning among O on Rh (with 0.44 of a layer, against the measured 0.5), and the mean absolute error was 0.18 eV (20% of the mean size) in rev-vdW-DF2, 0.33 (37%) in r²SCAN+rVV10, 0.18 (21%) in optB88-vdW and 0.27 (30%) in RPBE. These are too few for a pass.", "A lower arrangement may exist. A fragment that is no step's reactant has seldom had such a start.", "Of 161 random states and tops on covered faces, a search twice as long from another seed found one lower by over 0.1 eV for 29 (18%), by 1.12 eV at most, and only a higher one for 25. It found one for 1 of the 2 that had none.", "In 14 random cases with no spin in the narrower cells, VASP's r²SCAN+rVV10 gave the saddles' heights over their two ends within 0.008 eV of this program's on average (1.0% of their mean size), and 0.04 eV at worst."], "search": "The learned potential PET-MAD relaxed 64 starts, and then 32 changes to the lowest. Some were set aside, as it bonded to a spectator (1 start). Another learned potential relaxed the lowest again. DFT relaxed 5 of the proposed structures.", "reaction": "CO(g) → CO*", "its_energy_eV": {"covered": {"rev-vdW-DF2": -1.93, "r²SCAN+rVV10": -2.01, "optB88-vdW": -1.99, "RPBE": -1.58, "range": "0.43 eV, 23% of their mean size (0.08 eV without RPBE)", "signs": "agree"}, "clean": {"rev-vdW-DF2": -2.3, "r²SCAN+rVV10": -2.53, "optB88-vdW": -2.23, "RPBE": -1.9}}, "rise_from_the_clean_face_eV": {"rev-vdW-DF2": 0.36, "optB88-vdW": 0.23, "RPBE": 0.32, "range": "0.13 eV, 43% of their mean size (0.13 eV without RPBE)", "signs": "agree"}, "in_rev-vdW-DF2": {"bonded": "C to 1 Co", "bonded_on_the_clean_face": "C to 1 Co", "bonds_to_the_slab_Å": {"C1–Co(s)": [1.74]}, "own_bonds_Å": {"C1–O2": 1.16}, "bader_charge_e": -0.33, "bader_charges_e": {"C1": 0.76, "O2": -1.08}, "work_function_eV": {"the_layer_alone": 6.22, "with_it": 5.89}, "moment_of_the_cell_μB": {"the_layer_alone": 3.93, "with_it": 5.31}, "wavenumbers_cm-1": "60 109 438 454 465 1958", "to_the_nearest_spectators_Å": ["C1–O(l) 2.86", "C1–O(l) 2.86", "C1–O(l) 3.78"], "structure_Å": "C1 0.00 0.00 1.12; O2 -0.01 -0.01 2.28; Co(s) 0.00 0.01 -0.62; O(l) -2.29 1.64 0.58; O(l) 2.31 -1.61 0.58; O(l) -0.35 3.72 0.54"}, "doubts": ["Some of these results are doubtful; see the notes after them."], "notes_on_the_results": {"doubts": ["CO*, with the layer, moves an atom of the slab by about 1.18 Å, so it doesn't simply lie on the face as that was cut.", "CO* has a moment, but r²SCAN+rVV10 would make the whole slab a magnet. So that method ran without spin, and its energy includes rev-vdW-DF2's change with spin, of -0.14 eV.", "The layer alone has a moment, but r²SCAN+rVV10 would make the whole slab a magnet. So that method ran without spin, and its energy includes rev-vdW-DF2's change with spin, of -0.05 eV.", "The layer alone has a moment in RPBE that differs from rev-vdW-DF2's by over 2 μB, so that energy may include the slab's own magnetism."]}, "run_times": ["a search for a fragment's layers with the learned potential PET-MAD (80 atoms): 2,320 s on 16 vCPUs (AMD EPYC).", "anneals by molecular dynamics, and relaxations with a learned potential, and not DFT (74 atoms): 121 s on one shared H100.", "relaxations with a learned potential, and not DFT, 2 runs (74 to 76 atoms): 2 s each on one shared H100.", "rev-vdW-DF2 relaxation of a slab in our DFT code, 11 runs (74 to 76 atoms): 38 to 322 s each on 16 vCPUs (AMD EPYC, Intel Xeon).", "rev-vdW-DF2 single point on a slab in our DFT code, with a search for lower electronic states, 6 runs (74 to 76 atoms): 33 to 795 s each on 16 vCPUs (AMD EPYC, Intel Xeon).", "a search for a fragment's poses with the learned potential PET-MAD (66 atoms): 121 s on 16 vCPUs (AMD EPYC).", "a search for a fragment's poses among spectators with the learned potential PET-MAD (76 atoms): 401 s on 16 vCPUs (Intel Xeon).", "r²SCAN+rVV10 single point on a slab in our DFT code, with a search for lower electronic states, 2 runs (74 to 76 atoms): 110 to 117 s each on 16 vCPUs (AMD EPYC, Intel Xeon).", "optB88-vdW single point on a slab in our DFT code, with a search for lower electronic states, 2 runs (74 to 76 atoms): 241 to 341 s each on 16 vCPUs (AMD EPYC, Intel Xeon).", "RPBE single point on a slab in our DFT code, with a search for lower electronic states, 2 runs (74 to 76 atoms): 235 to 1,218 s each on 16 vCPUs (AMD EPYC).", "rev-vdW-DF2 force constants of an adsorbate by finite differences in our DFT code (76 atoms): 229 s on 16 vCPUs (Intel Xeon)."]}